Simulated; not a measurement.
{"material": "amorphous Si₈₉Mg₁₁ oxide", "nominal_atomic_percent": {"Mg": 3.81, "O": 65.4, "Si": 30.8}, "how_its_cells_were_made": "The learned potential PET-MAD-S 1.6 cooled 6 melts of about 101 atoms (starting temperature 4300 to 4500 K) at 95 to 99 K/ps, with its pressure corrected to DFT's, to 45% of their starting temperature, and then to 300 K in a few ps. VASP, in r²SCAN+rVV10 without spin, then relaxed each glass's atoms and volume at 0 K. Springs kept the hot anions from pairing. So fast a quench leaves more disorder than a real glass has, and the composition may really crystallise or unmix.", "cell": "Number 2 of 6. One cell's values scatter about the glass's.", "atoms_in_the_cell": {"Mg": 4, "O": 66, "Si": 31}, "structure": {"method": "A learned potential's quench, last relaxed in r²SCAN+rVV10 by our DFT code.", "cubic_cell_side_angstrom": 11.293, "positions_angstrom": {"Mg": [[8.73, 4.36, 2.97], [9.28, 7.18, 9.81], [2.3, 2.91, 4.61], [10.0, 3.04, 5.66]], "O": [[8.2, 8.62, 9.49], [3.54, 8.21, 5.39], [1.43, 7.07, 9.01], [2.64, 1.18, 1.0], [5.32, 3.82, 6.26], [6.14, 1.83, 8.92], [3.66, 0.9, 8.49], [5.44, 4.8, 11.17], [10.2, 6.78, 8.0], [11.26, 3.39, 8.21], [5.09, 8.28, 2.05], [7.76, 11.22, 9.76], [4.84, 4.71, 8.6], [9.3, 6.58, 2.7], [5.25, 5.28, 2.47], [5.77, 2.85, 3.83], [4.02, 7.5, 9.85], [10.14, 6.72, 0.06], [5.11, 8.06, 7.5], [0.94, 5.56, 6.95], [0.7, 3.08, 5.78], [10.05, 3.26, 10.55], [7.53, 4.34, 1.54], [5.8, 6.88, 5.3], [2.83, 5.89, 1.99], [1.11, 3.3, 0.48], [8.52, 0.05, 4.78], [1.44, 10.89, 7.45], [7.69, 6.19, 7.07], [10.79, 0.36, 3.58], [1.93, 7.5, 0.16], [2.71, 3.67, 7.28], [4.88, 0.66, 10.9], [0.43, 6.84, 2.21], [3.73, 5.98, 6.66], [6.93, 9.45, 0.39], [3.94, 2.88, 10.12], [3.25, 9.6, 8.67], [4.04, 10.1, 3.71], [5.98, 0.51, 4.79], [1.13, 2.37, 2.93], [8.99, 4.71, 8.75], [1.68, 9.95, 5.02], [8.36, 7.34, 4.9], [7.31, 4.85, 4.72], [5.05, 0.92, 2.24], [9.85, 2.86, 3.78], [0.68, 8.32, 6.85], [7.6, 2.44, 5.64], [10.6, 10.41, 5.94], [5.73, 9.62, 9.43], [7.55, 8.54, 2.69], [3.52, 1.49, 4.39], [10.36, 1.94, 1.43], [9.7, 4.8, 6.15], [3.26, 4.55, 4.26], [3.74, 10.21, 1.08], [3.39, 3.44, 1.91], [10.38, 4.58, 1.6], [6.79, 6.78, 0.83], [8.85, 2.07, 8.5], [9.82, 9.17, 3.74], [2.9, 5.26, 10.3], [7.39, 0.35, 7.15], [3.83, 10.66, 6.35], [2.47, 8.43, 2.55]], "Si": [[9.8, 3.31, 8.99], [4.97, 1.39, 3.81], [4.3, 4.45, 10.1], [4.68, 1.55, 9.58], [2.1, 2.59, 1.55], [8.79, 7.94, 3.48], [3.29, 9.78, 5.09], [6.58, 8.26, 1.43], [9.17, 5.59, 7.39], [10.79, 3.3, 0.65], [0.77, 9.87, 6.36], [7.22, 9.69, 10.08], [2.57, 6.84, 10.14], [4.1, 0.47, 1.01], [6.42, 3.51, 5.13], [3.85, 9.24, 2.34], [7.33, 0.78, 5.59], [1.92, 7.16, 1.74], [10.41, 6.24, 1.51], [10.83, 1.85, 2.98], [3.05, 10.9, 7.75], [9.92, 10.61, 4.48], [0.55, 6.94, 7.67], [7.54, 1.04, 8.62], [1.08, 3.94, 7.09], [6.28, 5.24, 1.2], [4.13, 4.51, 7.16], [3.73, 4.81, 2.78], [4.53, 7.29, 6.22], [7.27, 6.33, 5.51], [4.57, 8.69, 8.89]]}}, "density": {"method": "The volume that VASP's r²SCAN+rVV10 gave after the learned potential's quench.", "known_error": "It was 4% from the measured density (root mean square) in 45 oxide glasses and dense films.", "g_per_cm3": 2.33}, "thermal_conductivity": {"method": "Calculated by the harmonic theory of Allen and Feldman, in r²SCAN+rVV10 without spin, by our plane-wave PAW DFT code. That relaxed the cell's atoms again at its volume, to 0.003 eV/Å, and found its force constants by perturbation theory, at 500 eV and Γ. They were interpolated to 4×4×4 wavevectors, with the long-ranged forces of the Born charges. A mode's diffusivity sums its couplings to the others by the heat flux, and we gave that sum's delta function a Gaussian's standard deviation of 1.5 meV, which is four spacings of the lower half of the modes. The modes have Bose–Einstein statistics, and the structure is frozen at every temperature. Anharmonicity, the long free paths of sound waves, any electrons' heat and a film's interfaces are left out.", "known_error": "It usually reads low, and it failed its check on films. For about 55 bulk oxide glasses at room temperature, it gave a median 0.8 of the measured value, and 0.65 to 1.1 for eight in ten. About a quarter of those were measured as diffusivities, which we multiplied by our own heat capacities. For 19 oxide and nitride films the median was 0.8 too, but that range was 0.5 to 1.6, and it predicted the changes between one laboratory's films no better than assuming none. In–Zn and In–Ga–Zn oxides read 0.45 to 0.75, and no oxide of Hf or Zr could be checked. Other temperatures are nearly unchecked, and the cold values can be much lower still, as Si₃N₄'s was at 100 K.", "cautions": ["Some of these results are doubtful; see the notes after them."], "at_300_k_w_per_m_k": 0.979, "along_x_y_and_z_at_300_k_w_per_m_k": [1.0, 0.958, 0.975], "by_temperature_w_per_m_k": {"100 K": 0.489, "150 K": 0.679, "200 K": 0.812, "250 K": 0.908, "300 K": 0.979, "400 K": 1.08, "500 K": 1.14, "600 K": 1.18}, "notes_on_the_results": {"cautions": ["In this cell, some interpolated modes away from Γ are imaginary, and are left out."]}}, "dielectric_response": {"method": "Perturbation theory in r²SCAN+rVV10 by our DFT code, on a shifted 2×2×2 mesh, with the ions' part from the harmonic modes at Γ. One soft mode can dominate that part in a cell.", "known_error": "These weren't themselves checked against measurements. In 356 oxide cells both constants were a median 2% above those of a method in VASP, whose static constant erred by about 25% against measured oxides. That one was 1.6 to 1.8 times too high for five of nine films with much La or Zr, and only 0.4 to 0.6 of the four highest measured constants, those of Nb₂O₅, SrTa₂O₆, LaLuO₃ and a bismuth borate.", "electronic_dielectric_constant": 2.23, "static_dielectric_constant": 4.68, "mean_born_charges_e": {"Mg": 1.98, "O": -1.63, "Si": 3.21}}, "run_times": ["r²SCAN+rVV10 relaxation, perturbation theory with a field and Allen–Feldman sums in our DFT code (101 atoms): 420 s on 16 vCPUs (AMD EPYC)."]}